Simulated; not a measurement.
{"formula": "Mo4MnSiB2", "space_group": "I4/mcm", "property": "magnetic moments under pressure", "method": {"name": "r²SCAN, from cells of slightly less and more volume with the shape and atoms relaxed, at 0 K", "program": "dft", "known_error": "In our tests of r²SCAN on three strongly magnetic metals, the net moment's fall with pressure was within 12% of the measured one in two of them, but three times too small in YFe₂, and in 29 crystals whose d ln m/d ln V was 1 or more, another meta-GGA found no magnetic order in half, and typically differed by a factor of two in the rest."}, "notes": ["The remaining notes are on the crystal's structure and ground state.", "r²SCAN can give a metal moments that are too large, or that the real one lacks, and can choose the wrong order."], "caution": "The crystal's structure or ground state is in some doubt; see the notes after the results.", "values": {"log_moment_slope_with_log_volume": 1.58, "hydrostatic_bulk_modulus_GPa": 265}, "structure": {"cell": {"a": 5.914, "c": 11.082}, "sites": [["Mo", "16l", 0.1688, 0.6688, 0.1364], ["Mn", "4c", 0, 0, 0], ["Si", "4a", 0, 0, 0.25], ["B", "8h", 0.3805, 0.8805, 0]], "relaxed_in": "r²SCAN", "starting_structure": "a guess, made by putting other elements into another crystal's structure, and relaxing or resizing it with learned potentials"}, "ground_state": {"method": "r²SCAN", "program": "dft", "energy_above_hull_meV_per_atom": 0, "magnetic_order": "antiferromagnetic"}, "notes_on_the_results": {"notes": ["With 2% less and more volume (steps of 0.02 in ln V), and the shape and atoms relaxed, in the same magnetic order, the pressure changes by +5.53 and −5.05 GPa, which is a bulk modulus of 265 GPa. Each 1% of volume changes a by 0.32% and c by 0.35%.", "The integral of the spin density's size, which is 0.44 μB per atom, changes by −3.13% when squeezed and by +3.18% when stretched, so d ln m/d ln V is 1.58.", "The remaining notes are on the crystal's structure and ground state.", "A non-collinear magnetic order, of which none was calculated, is likely to be lower."]}, "run_times": {"this_property": ["r²SCAN relaxation in a fixed cell, 6 runs (32 atoms, 240 k-points, spin-polarised): from 77 s (3 steps) to 1.8 min (4 steps) on 16 vCPUs (AMD EPYC), summing to 9.2 min."]}}